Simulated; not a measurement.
{"formula": "Ge3N4", "space_group": "P6_3/m", "property": "relaxed structure and ground state", "method": {"name": "r²SCAN", "program": "dft", "in_general": "The crystal is relaxed with density functional theory in a plane-wave PAW code, using r²SCAN, a meta-GGA functional, with spin. DFT starts from a learned potential's guess (PET-MAD or PET-OMat) where that lies near the starting structure, and from the starting structure too where the guess goes far. A few collinear magnetic orders are tried wherever a moment survives, and the relaxation keeps the starting symmetry unless such an order lowers it. All this is at 0 K, for perfectly ordered crystals, without zero-point energy, spin–orbit coupling, a Hubbard U or long-range dispersion forces."}, "structure": {"cell": {"a": 8.044, "c": 3.08}, "sites": [["Ge", "6h", 0.1714, 0.4063, 0.25], ["N", "2c", "1/3", "2/3", 0.25], ["N", "6h", 0.3306, 0.3028, 0.25]], "relaxed_in": "r²SCAN", "starting_structure": "a calculated one from the Materials Project", "before_relaxation": {"space_group": "P6_3/m", "cell": {"a": 8.051, "c": 3.084}, "sites": [["Ge", "6h", 0.1709, 0.4063, 0.25], ["N", "2c", "1/3", "2/3", 0.25], ["N", "6h", 0.3304, 0.3031, 0.25]]}}, "values": {"volume_Å3_per_atom": 12.33, "density_g_per_cm3": 5.27, "formation_energy_eV_per_atom": -0.164, "cohesive_energy_eV_per_atom": 4.56, "band_gap_eV": 2.67, "least_direct_gap_eV": 2.67, "magnetic_order": "none"}, "notes_on_the_results": {"notes": ["Relaxed Ge₃N₄: space group P6_3/m, 14 atoms in the primitive cell, 12.33 Å³ per atom, 5.27 g/cm³", "Neighbours: Ge has 4 N (1 at 1.83 and 3 at 1.84 Å) [GeN₄ tetrahedron, angles 105 to 114°]. N1 has 3 Ge at 1.83 Å. N2 has 3 Ge at 1.84 Å. The shortest Ge–Ge distance is 3.08 Å.", "Formation energy: −0.164 eV per atom, from Ge (space group Fd-3m) and N₂ molecules.", "Magnetism: no moments survive from a start with parallel spins.", "Band gap (r²SCAN): 2.67 eV, direct, at Γ."]}, "run_times": {"this_calculation": ["r²SCAN single point, 2 runs (14 atoms): 8 s (72 k-points, spin-polarised) and 11 s (300 k-points) on 4 vCPUs (AMD EPYC).", "r²SCAN relaxation (14 atoms, 72 k-points, 4 steps): 9 s on 4 vCPUs (AMD EPYC).", "r²SCAN single point with band energies, 2 runs (14 atoms, 72 k-points): 7 s (bands at 3 k-points) and 12 s (bands at 67 k-points) on 4 vCPUs (AMD EPYC).", "Together these used 3.1 vCPU-minutes."]}}